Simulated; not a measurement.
{"series": "A molecule breaks one of a surface atom's bonds (the etchant: H₃PO₄; the proton's relay: none; the atom's end groups: (OH); the atom's bonds to the solid: 3; the kind of bond: one to the solid)", "what_changes": "the surface and its site, and where an atom has unlike bonds the one that breaks", "about": "These values are gathered from the members' own records, and the series may have further members that aren't given here. A pair of members is compared in the methods that have both. The methods disagree on it if two put it in opposite orders, each by more than any stated margin, and it's otherwise too close to tell if one is within that margin. Signs are counted likewise. A percentage is null where the mean size is within the margin. Agreement between methods doesn't show that they're right.", "quantities": [{"quantity": "the barrier from the lowest earlier minimum on the surface to the saddle, in eV", "methods_and_checks": ["Plane-wave PAW DFT on slabs in VASP 6.6.1, with no zero-point terms. A learned potential proposed the structures, r²SCAN+rVV10 converged them, and any other method is a single point on those. Where 17 saddles from the same search were set against experiments, mostly for small molecules on silicon and metals, r²SCAN+rVV10's energy from the gas was off by 0.38 eV on average (70% of their mean size), and too low in 16. Against seven measured activation energies of eliminations from silanes, halodisilanes and germanes in the gas, r²SCAN+rVV10 with zero-point terms was off by 0.18 eV on average (8%), and missed our mark on the changes between like reactions (0.28 eV off, or about 100% of their mean size). On those molecules ωB97M-V (7%) and CCSD(T) (5%) met our marks. The highest step of one atom's removal didn't predict the measured activation energies of eight whole etches of Si and SiO₂, and missed our mark. Three of those, all by halogens or their atoms, had a stage for which no path to a stable product was found, and the other five were off by 0.8 eV on average (about 80%). These checks, and any counts of repeated searches, are from calculations in our DFT code, another code. The quickest 26 of 28 steps that were searched afresh in both codes had the same sort of outcome, though in one a search found only a part of the path. Their r²SCAN+rVV10 barriers and other energies differed by a mean 0.018 eV (under 2%), and by at most 0.05 eV but for two reaction energies (0.13 and 0.28 eV), whose searches probably found different products. The other 2 weren't compared. RPBE has no dispersion term, so can put a state that dispersion binds, as it does a large adsorbed molecule, far too high. The methods' agreement is therefore also counted without it. A value “on a cluster” is a hybrid's on the slab, corrected to the named method on a cluster that is cut from it, and so isn't independent of that hybrid's."], "members": [{"member": "amorphous SiO₂ with 4.1 OH per nm²; site 1; (*O)₃Si(OH); bond to *O (a back bond)", "note": "Its own record lists a doubt.", "r²SCAN+rVV10": 1.11, "CCSD(T) on a cluster": 1.18, "HSE06-D3(BJ)": 1.19, "rev-vdW-DF2": 1.07, "RPBE": 0.92, "ωB97M-V on a cluster": 1.12}, {"member": "α-cristobalite SiO₂(101) with 4.9 single silanols per nm²; site 1; (*O)₃Si(OH); bond to *O (a back bond)", "r²SCAN+rVV10": 1.3, "CCSD(T) on a cluster": 1.37, "HSE06-D3(BJ)": 1.34, "rev-vdW-DF2": 1.33, "RPBE": 1.73, "ωB97M-V on a cluster": 1.3}], "agreement": {"margin": 0.03, "all methods but CCSD(T) on a cluster and RPBE and ωB97M-V on a cluster": {"on_each_member's_sign": {"agree": 2, "disagree": 0}, "on_each_pair's_order": {"agree": 1, "disagree": 0}}, "all methods": {"on_each_member's_sign": {"agree": 2, "disagree": 0}, "on_each_pair's_order": {"agree": 1, "disagree": 0}}, "HSE06-D3(BJ) against r²SCAN+rVV10": {"on_each_member's_sign": {"agree": 2, "disagree": 0}, "on_each_pair's_order": {"agree": 1, "disagree": 0}, "mean_difference": 0.06, "mean_absolute_difference_as_percent_of_the_mean_size": 5.0, "mean_absolute_difference_in_changes_between_members_as_percent_of_their_mean_size": 21.1}, "rev-vdW-DF2 against r²SCAN+rVV10": {"on_each_member's_sign": {"agree": 2, "disagree": 0}, "on_each_pair's_order": {"agree": 1, "disagree": 0}, "mean_difference": -0.005, "mean_absolute_difference_as_percent_of_the_mean_size": 2.9, "mean_absolute_difference_in_changes_between_members_as_percent_of_their_mean_size": 36.8}, "CCSD(T) on a cluster against r²SCAN+rVV10": {"on_each_member's_sign": {"agree": 2, "disagree": 0}, "on_each_pair's_order": {"agree": 1, "disagree": 0}, "mean_difference": 0.07, "mean_absolute_difference_as_percent_of_the_mean_size": 5.8, "mean_absolute_difference_in_changes_between_members_as_percent_of_their_mean_size": 0.0}, "RPBE against r²SCAN+rVV10": {"on_each_member's_sign": {"agree": 2, "disagree": 0}, "on_each_pair's_order": {"agree": 1, "disagree": 0}, "mean_difference": 0.12, "mean_absolute_difference_as_percent_of_the_mean_size": 25.7, "mean_absolute_difference_in_changes_between_members_as_percent_of_their_mean_size": 326.3}, "ωB97M-V on a cluster against r²SCAN+rVV10": {"on_each_member's_sign": {"agree": 2, "disagree": 0}, "on_each_pair's_order": {"agree": 1, "disagree": 0}, "mean_difference": 0.005, "mean_absolute_difference_as_percent_of_the_mean_size": 0.4, "mean_absolute_difference_in_changes_between_members_as_percent_of_their_mean_size": 5.3}}}, {"quantity": "the largest rise on the whole way from the reactants to the products, any desorption included, in eV", "methods_and_checks": ["Plane-wave PAW DFT on slabs in VASP 6.6.1, with no zero-point terms. A learned potential proposed the structures, r²SCAN+rVV10 converged them, and any other method is a single point on those. Where 17 saddles from the same search were set against experiments, mostly for small molecules on silicon and metals, r²SCAN+rVV10's energy from the gas was off by 0.38 eV on average (70% of their mean size), and too low in 16. Against seven measured activation energies of eliminations from silanes, halodisilanes and germanes in the gas, r²SCAN+rVV10 with zero-point terms was off by 0.18 eV on average (8%), and missed our mark on the changes between like reactions (0.28 eV off, or about 100% of their mean size). On those molecules ωB97M-V (7%) and CCSD(T) (5%) met our marks. The highest step of one atom's removal didn't predict the measured activation energies of eight whole etches of Si and SiO₂, and missed our mark. Three of those, all by halogens or their atoms, had a stage for which no path to a stable product was found, and the other five were off by 0.8 eV on average (about 80%). These checks, and any counts of repeated searches, are from calculations in our DFT code, another code. The quickest 26 of 28 steps that were searched afresh in both codes had the same sort of outcome, though in one a search found only a part of the path. Their r²SCAN+rVV10 barriers and other energies differed by a mean 0.018 eV (under 2%), and by at most 0.05 eV but for two reaction energies (0.13 and 0.28 eV), whose searches probably found different products. The other 2 weren't compared. RPBE has no dispersion term, so can put a state that dispersion binds, as it does a large adsorbed molecule, far too high. The methods' agreement is therefore also counted without it. A value “on a cluster” is a hybrid's on the slab, corrected to the named method on a cluster that is cut from it, and so isn't independent of that hybrid's."], "members": [{"member": "amorphous SiO₂ with 4.1 OH per nm²; site 1; (*O)₃Si(OH); bond to *O (a back bond)", "note": "Its own record lists a doubt.", "r²SCAN+rVV10": 1.11, "CCSD(T) on a cluster": 1.18, "HSE06-D3(BJ)": 1.19, "rev-vdW-DF2": 1.07, "RPBE": 0.92, "ωB97M-V on a cluster": 1.12}, {"member": "α-cristobalite SiO₂(101) with 4.9 single silanols per nm²; site 1; (*O)₃Si(OH); bond to *O (a back bond)", "r²SCAN+rVV10": 1.3, "CCSD(T) on a cluster": 1.37, "HSE06-D3(BJ)": 1.34, "rev-vdW-DF2": 1.33, "RPBE": 1.77, "ωB97M-V on a cluster": 1.3}], "agreement": {"margin": 0.03, "all methods but CCSD(T) on a cluster and RPBE and ωB97M-V on a cluster": {"on_each_member's_sign": {"agree": 2, "disagree": 0}, "on_each_pair's_order": {"agree": 1, "disagree": 0}}, "all methods": {"on_each_member's_sign": {"agree": 2, "disagree": 0}, "on_each_pair's_order": {"agree": 1, "disagree": 0}}, "HSE06-D3(BJ) against r²SCAN+rVV10": {"on_each_member's_sign": {"agree": 2, "disagree": 0}, "on_each_pair's_order": {"agree": 1, "disagree": 0}, "mean_difference": 0.06, "mean_absolute_difference_as_percent_of_the_mean_size": 5.0, "mean_absolute_difference_in_changes_between_members_as_percent_of_their_mean_size": 21.1}, "rev-vdW-DF2 against r²SCAN+rVV10": {"on_each_member's_sign": {"agree": 2, "disagree": 0}, "on_each_pair's_order": {"agree": 1, "disagree": 0}, "mean_difference": -0.005, "mean_absolute_difference_as_percent_of_the_mean_size": 2.9, "mean_absolute_difference_in_changes_between_members_as_percent_of_their_mean_size": 36.8}, "CCSD(T) on a cluster against r²SCAN+rVV10": {"on_each_member's_sign": {"agree": 2, "disagree": 0}, "on_each_pair's_order": {"agree": 1, "disagree": 0}, "mean_difference": 0.07, "mean_absolute_difference_as_percent_of_the_mean_size": 5.8, "mean_absolute_difference_in_changes_between_members_as_percent_of_their_mean_size": 0.0}, "RPBE against r²SCAN+rVV10": {"on_each_member's_sign": {"agree": 2, "disagree": 0}, "on_each_pair's_order": {"agree": 1, "disagree": 0}, "mean_difference": 0.14, "mean_absolute_difference_as_percent_of_the_mean_size": 27.4, "mean_absolute_difference_in_changes_between_members_as_percent_of_their_mean_size": 347.4}, "ωB97M-V on a cluster against r²SCAN+rVV10": {"on_each_member's_sign": {"agree": 2, "disagree": 0}, "on_each_pair's_order": {"agree": 1, "disagree": 0}, "mean_difference": 0.005, "mean_absolute_difference_as_percent_of_the_mean_size": 0.4, "mean_absolute_difference_in_changes_between_members_as_percent_of_their_mean_size": 5.3}}}, {"quantity": "the saddle's energy from the gas, in eV", "methods_and_checks": ["Plane-wave PAW DFT on slabs in VASP 6.6.1, with no zero-point terms. A learned potential proposed the structures, r²SCAN+rVV10 converged them, and any other method is a single point on those. Where 17 saddles from the same search were set against experiments, mostly for small molecules on silicon and metals, r²SCAN+rVV10's energy from the gas was off by 0.38 eV on average (70% of their mean size), and too low in 16. Against seven measured activation energies of eliminations from silanes, halodisilanes and germanes in the gas, r²SCAN+rVV10 with zero-point terms was off by 0.18 eV on average (8%), and missed our mark on the changes between like reactions (0.28 eV off, or about 100% of their mean size). On those molecules ωB97M-V (7%) and CCSD(T) (5%) met our marks. The highest step of one atom's removal didn't predict the measured activation energies of eight whole etches of Si and SiO₂, and missed our mark. Three of those, all by halogens or their atoms, had a stage for which no path to a stable product was found, and the other five were off by 0.8 eV on average (about 80%). These checks, and any counts of repeated searches, are from calculations in our DFT code, another code. The quickest 26 of 28 steps that were searched afresh in both codes had the same sort of outcome, though in one a search found only a part of the path. Their r²SCAN+rVV10 barriers and other energies differed by a mean 0.018 eV (under 2%), and by at most 0.05 eV but for two reaction energies (0.13 and 0.28 eV), whose searches probably found different products. The other 2 weren't compared. RPBE has no dispersion term, so can put a state that dispersion binds, as it does a large adsorbed molecule, far too high. The methods' agreement is therefore also counted without it. A value “on a cluster” is a hybrid's on the slab, corrected to the named method on a cluster that is cut from it, and so isn't independent of that hybrid's."], "members": [{"member": "amorphous SiO₂ with 4.1 OH per nm²; site 1; (*O)₃Si(OH); bond to *O (a back bond)", "note": "Its own record lists a doubt.", "r²SCAN+rVV10": -0.36, "CCSD(T) on a cluster": -0.25, "HSE06-D3(BJ)": -0.32, "rev-vdW-DF2": -0.32, "RPBE": 0.64, "ωB97M-V on a cluster": -0.33}, {"member": "α-cristobalite SiO₂(101) with 4.9 single silanols per nm²; site 1; (*O)₃Si(OH); bond to *O (a back bond)", "r²SCAN+rVV10": -0.05, "CCSD(T) on a cluster": 0.04, "HSE06-D3(BJ)": -0.01, "rev-vdW-DF2": 0.08, "RPBE": 1.1, "ωB97M-V on a cluster": -0.04}], "agreement": {"margin": 0.03, "all methods but CCSD(T) on a cluster and RPBE and ωB97M-V on a cluster": {"on_each_member's_sign": {"agree": 1, "disagree": 1}, "on_each_pair's_order": {"agree": 1, "disagree": 0}}, "all methods": {"on_each_member's_sign": {"agree": 0, "disagree": 2}, "on_each_pair's_order": {"agree": 1, "disagree": 0}}, "HSE06-D3(BJ) against r²SCAN+rVV10": {"on_each_member's_sign": {"agree": 1, "disagree": 0, "too_close_to_tell": 1}, "on_each_pair's_order": {"agree": 1, "disagree": 0}, "mean_difference": 0.04, "mean_absolute_difference_as_percent_of_the_mean_size": 19.5, "mean_absolute_difference_in_changes_between_members_as_percent_of_their_mean_size": 0.0}, "rev-vdW-DF2 against r²SCAN+rVV10": {"on_each_member's_sign": {"agree": 1, "disagree": 1}, "on_each_pair's_order": {"agree": 1, "disagree": 0}, "mean_difference": 0.085, "mean_absolute_difference_as_percent_of_the_mean_size": 41.5, "mean_absolute_difference_in_changes_between_members_as_percent_of_their_mean_size": 29.0}, "CCSD(T) on a cluster against r²SCAN+rVV10": {"on_each_member's_sign": {"agree": 1, "disagree": 1}, "on_each_pair's_order": {"agree": 1, "disagree": 0}, "mean_difference": 0.1, "mean_absolute_difference_as_percent_of_the_mean_size": 48.8, "mean_absolute_difference_in_changes_between_members_as_percent_of_their_mean_size": 6.5}, "RPBE against r²SCAN+rVV10": {"on_each_member's_sign": {"agree": 0, "disagree": 2}, "on_each_pair's_order": {"agree": 1, "disagree": 0}, "mean_difference": 1.08, "mean_absolute_difference_as_percent_of_the_mean_size": 524.4, "mean_absolute_difference_in_changes_between_members_as_percent_of_their_mean_size": 48.4}, "ωB97M-V on a cluster against r²SCAN+rVV10": {"on_each_member's_sign": {"agree": 2, "disagree": 0}, "on_each_pair's_order": {"agree": 1, "disagree": 0}, "mean_difference": 0.02, "mean_absolute_difference_as_percent_of_the_mean_size": 9.8, "mean_absolute_difference_in_changes_between_members_as_percent_of_their_mean_size": 6.5}}}, {"quantity": "the adsorption energy, in eV", "methods_and_checks": ["Plane-wave PAW DFT on slabs in VASP 6.6.1, with no zero-point terms. A learned potential proposed the structures, r²SCAN+rVV10 converged them, and any other method is a single point on those. Where 17 saddles from the same search were set against experiments, mostly for small molecules on silicon and metals, r²SCAN+rVV10's energy from the gas was off by 0.38 eV on average (70% of their mean size), and too low in 16. Against seven measured activation energies of eliminations from silanes, halodisilanes and germanes in the gas, r²SCAN+rVV10 with zero-point terms was off by 0.18 eV on average (8%), and missed our mark on the changes between like reactions (0.28 eV off, or about 100% of their mean size). On those molecules ωB97M-V (7%) and CCSD(T) (5%) met our marks. The highest step of one atom's removal didn't predict the measured activation energies of eight whole etches of Si and SiO₂, and missed our mark. Three of those, all by halogens or their atoms, had a stage for which no path to a stable product was found, and the other five were off by 0.8 eV on average (about 80%). These checks, and any counts of repeated searches, are from calculations in our DFT code, another code. The quickest 26 of 28 steps that were searched afresh in both codes had the same sort of outcome, though in one a search found only a part of the path. Their r²SCAN+rVV10 barriers and other energies differed by a mean 0.018 eV (under 2%), and by at most 0.05 eV but for two reaction energies (0.13 and 0.28 eV), whose searches probably found different products. The other 2 weren't compared. RPBE has no dispersion term, so can put a state that dispersion binds, as it does a large adsorbed molecule, far too high. The methods' agreement is therefore also counted without it. A value “on a cluster” is a hybrid's on the slab, corrected to the named method on a cluster that is cut from it, and so isn't independent of that hybrid's."], "members": [{"member": "amorphous SiO₂ with 4.1 OH per nm²; site 1; (*O)₃Si(OH); bond to *O (a back bond)", "note": "Its own record lists a doubt.", "r²SCAN+rVV10": -1.47, "CCSD(T) on a cluster": -1.43, "HSE06-D3(BJ)": -1.5, "rev-vdW-DF2": -1.38, "RPBE": -0.28, "ωB97M-V on a cluster": -1.44}, {"member": "α-cristobalite SiO₂(101) with 4.9 single silanols per nm²; site 1; (*O)₃Si(OH); bond to *O (a back bond)", "r²SCAN+rVV10": -1.35, "CCSD(T) on a cluster": -1.33, "HSE06-D3(BJ)": -1.35, "rev-vdW-DF2": -1.24, "RPBE": -0.62, "ωB97M-V on a cluster": -1.34}], "agreement": {"margin": 0.03, "all methods but CCSD(T) on a cluster and RPBE and ωB97M-V on a cluster": {"on_each_member's_sign": {"agree": 2, "disagree": 0}, "on_each_pair's_order": {"agree": 1, "disagree": 0}}, "all methods": {"on_each_member's_sign": {"agree": 2, "disagree": 0}, "on_each_pair's_order": {"agree": 0, "disagree": 1}}, "HSE06-D3(BJ) against r²SCAN+rVV10": {"on_each_member's_sign": {"agree": 2, "disagree": 0}, "on_each_pair's_order": {"agree": 1, "disagree": 0}, "mean_difference": -0.015, "mean_absolute_difference_as_percent_of_the_mean_size": 1.1, "mean_absolute_difference_in_changes_between_members_as_percent_of_their_mean_size": 25.0}, "rev-vdW-DF2 against r²SCAN+rVV10": {"on_each_member's_sign": {"agree": 2, "disagree": 0}, "on_each_pair's_order": {"agree": 1, "disagree": 0}, "mean_difference": 0.1, "mean_absolute_difference_as_percent_of_the_mean_size": 7.1, "mean_absolute_difference_in_changes_between_members_as_percent_of_their_mean_size": 16.7}, "CCSD(T) on a cluster against r²SCAN+rVV10": {"on_each_member's_sign": {"agree": 2, "disagree": 0}, "on_each_pair's_order": {"agree": 1, "disagree": 0}, "mean_difference": 0.03, "mean_absolute_difference_as_percent_of_the_mean_size": 2.1, "mean_absolute_difference_in_changes_between_members_as_percent_of_their_mean_size": 16.7}, "RPBE against r²SCAN+rVV10": {"on_each_member's_sign": {"agree": 2, "disagree": 0}, "on_each_pair's_order": {"agree": 0, "disagree": 1}, "mean_difference": 0.96, "mean_absolute_difference_as_percent_of_the_mean_size": 68.1, "mean_absolute_difference_in_changes_between_members_as_percent_of_their_mean_size": 383.3}, "ωB97M-V on a cluster against r²SCAN+rVV10": {"on_each_member's_sign": {"agree": 2, "disagree": 0}, "on_each_pair's_order": {"agree": 1, "disagree": 0}, "mean_difference": 0.02, "mean_absolute_difference_as_percent_of_the_mean_size": 1.4, "mean_absolute_difference_in_changes_between_members_as_percent_of_their_mean_size": 16.7}}}, {"quantity": "the reaction energy, in eV", "methods_and_checks": ["Plane-wave PAW DFT on slabs in VASP 6.6.1, with no zero-point terms. A learned potential proposed the structures, r²SCAN+rVV10 converged them, and any other method is a single point on those. Where 17 saddles from the same search were set against experiments, mostly for small molecules on silicon and metals, r²SCAN+rVV10's energy from the gas was off by 0.38 eV on average (70% of their mean size), and too low in 16. Against seven measured activation energies of eliminations from silanes, halodisilanes and germanes in the gas, r²SCAN+rVV10 with zero-point terms was off by 0.18 eV on average (8%), and missed our mark on the changes between like reactions (0.28 eV off, or about 100% of their mean size). On those molecules ωB97M-V (7%) and CCSD(T) (5%) met our marks. The highest step of one atom's removal didn't predict the measured activation energies of eight whole etches of Si and SiO₂, and missed our mark. Three of those, all by halogens or their atoms, had a stage for which no path to a stable product was found, and the other five were off by 0.8 eV on average (about 80%). These checks, and any counts of repeated searches, are from calculations in our DFT code, another code. The quickest 26 of 28 steps that were searched afresh in both codes had the same sort of outcome, though in one a search found only a part of the path. Their r²SCAN+rVV10 barriers and other energies differed by a mean 0.018 eV (under 2%), and by at most 0.05 eV but for two reaction energies (0.13 and 0.28 eV), whose searches probably found different products. The other 2 weren't compared. RPBE has no dispersion term, so can put a state that dispersion binds, as it does a large adsorbed molecule, far too high. The methods' agreement is therefore also counted without it. A value “on a cluster” is a hybrid's on the slab, corrected to the named method on a cluster that is cut from it, and so isn't independent of that hybrid's."], "members": [{"member": "amorphous SiO₂ with 4.1 OH per nm²; site 1; (*O)₃Si(OH); bond to *O (a back bond)", "note": "Its own record lists a doubt. It's to the lowest product found, which is at another bond or site than the path. The path's own is -1.39 eV in r²SCAN+rVV10. ", "r²SCAN+rVV10": -2.02, "HSE06-D3(BJ)": -2.07, "rev-vdW-DF2": -1.94, "RPBE": -1.19}, {"member": "α-cristobalite SiO₂(101) with 4.9 single silanols per nm²; site 1; (*O)₃Si(OH); bond to *O (a back bond)", "note": "It's to the lowest product found, which is at another bond or site than the path. The path's own is -0.13 eV in r²SCAN+rVV10.", "r²SCAN+rVV10": -0.83, "HSE06-D3(BJ)": -0.8, "rev-vdW-DF2": -0.71, "RPBE": 0.08}], "agreement": {"margin": 0.03, "all methods but RPBE": {"on_each_member's_sign": {"agree": 2, "disagree": 0}, "on_each_pair's_order": {"agree": 1, "disagree": 0}}, "all methods": {"on_each_member's_sign": {"agree": 1, "disagree": 1}, "on_each_pair's_order": {"agree": 1, "disagree": 0}}, "HSE06-D3(BJ) against r²SCAN+rVV10": {"on_each_member's_sign": {"agree": 2, "disagree": 0}, "on_each_pair's_order": {"agree": 1, "disagree": 0}, "mean_difference": -0.01, "mean_absolute_difference_as_percent_of_the_mean_size": 2.8, "mean_absolute_difference_in_changes_between_members_as_percent_of_their_mean_size": 6.7}, "rev-vdW-DF2 against r²SCAN+rVV10": {"on_each_member's_sign": {"agree": 2, "disagree": 0}, "on_each_pair's_order": {"agree": 1, "disagree": 0}, "mean_difference": 0.1, "mean_absolute_difference_as_percent_of_the_mean_size": 7.0, "mean_absolute_difference_in_changes_between_members_as_percent_of_their_mean_size": 3.4}, "RPBE against r²SCAN+rVV10": {"on_each_member's_sign": {"agree": 1, "disagree": 1}, "on_each_pair's_order": {"agree": 1, "disagree": 0}, "mean_difference": 0.87, "mean_absolute_difference_as_percent_of_the_mean_size": 61.1, "mean_absolute_difference_in_changes_between_members_as_percent_of_their_mean_size": 6.7}}}]}